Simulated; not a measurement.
{"formula": "Ba7Sc6Al2O19", "space_group": "P6_3/mmc", "property": "orbital make-up of the electronic states", "method": {"name": "r²SCAN, with Löwdin's projections of the states", "program": "our DFT code", "known_error": "In our tests on 61 crystals, our DFT code and VASP agreed within 0.05 eV on a centre and 1 point on a share nine times in ten, but another choice of orbitals often changes a share by 10 to 60% of itself, and typically moves a centre by 0.1 eV, or by 0.3 for an early metal's d and 0.7 for a metal's p."}, "notes": ["Our DFT code projects the states on free atoms' orbitals, made orthogonal by Löwdin's method, and our own script averages over energy, so counts and shares are approximate.", "A shell's centre is the mean energy of the middle 80% of its filled states, over all its element's atoms, and its marks are the means around their 10% and 90% points. Its count includes its share of the bonds, so a formally empty shell has one too.", "What a shell has below the lowest energy that is counted, as in the 2s bands of N, O and F, is left out, so its count can be short.", "Energies are from the valence-band top, and states are counted down to −12 eV, or −17 for Ba 5p. A shell may have gaps between its marks, so its centre is a mean and needn't be a level. Weight in a distant band can pull a mark far out, and the centre too.", "The shares of the highest filled and the lowest empty state are means over any states that are degenerate with them. Those within 0.3 eV can differ, since a flatter band nearby can outweigh that state.", "The empty d shell of Ba is projected on for the shares, and not for the counts.", "The d shells of Ba and Sc are wide enough to take in part of the neighbours' states, so their weight in the filled states can be too high.", "These states are calculated without spin–orbit coupling, which would split Ba 5p.", "The remaining notes are on the crystal's structure and ground state.", "The gap in r²SCAN is typically 20 to 30% too narrow, by our tests."], "caution": "Some of these results are doubtful; see the notes after them.", "values": {"filled_shells": {"Ba 5p": {"electrons_per_atom": 5.9, "centre_eV": -10.94, "lower_mark_eV": -11.6, "upper_mark_eV": -10.1}, "Sc 3d": {"electrons_per_atom": 1.3, "centre_eV": -2.21, "lower_mark_eV": -3.7, "upper_mark_eV": -1.1}, "Al 3p": {"electrons_per_atom": 0.8, "centre_eV": -3.04, "lower_mark_eV": -6.7, "upper_mark_eV": -1.5}, "O 2p": {"electrons_per_atom": 5.2, "centre_eV": -1.71, "lower_mark_eV": -3.3, "upper_mark_eV": -0.5}}, "shares_within_0.3_eV_of_the_valence_band_top_percent": {"O 2p": 94, "Ba 5d": 2, "Sc 3d": 1, "the rest": 2}, "shares_within_0.3_eV_of_the_conduction_band_bottom_percent": {"Ba 5d": 39, "O 2p": 9, "Al 3p": 2, "Sc 3d": 1, "the rest": 50}, "shares_of_the_highest_filled_state_percent": {"O 2p": 99, "the rest": 1}, "shares_of_the_lowest_empty_state_percent": {"Ba 5d": 37, "O 2p": 7, "Al 3p": 2, "Sc 3d": 1, "the rest": 54}}, "structure": {"cell": {"a": 5.797, "c": 35.323}, "sites": [["Ba", "2b", 0, 0, 0.25], ["Ba", "4e", 0, 0, 0.0535], ["Ba", "4f", "1/3", "2/3", 0.107], ["Ba", "4f", "1/3", "2/3", 0.6723], ["Sc", "4e", 0, 0, 0.1483], ["Sc", "4f", "1/3", "2/3", 0.0052], ["Sc", "4f", "1/3", "2/3", 0.5787], ["Al", "4f", "1/3", "2/3", 0.2011], ["O", "2c", "1/3", "2/3", 0.25], ["O", "12k", 0.166, 0.332, 0.6123], ["O", "12k", 0.1684, 0.3368, 0.1848], ["O", "12k", 0.4952, 0.9904, 0.5381]], "relaxed_in": "r²SCAN", "starting_structure": "a calculated one from the Materials Project"}, "ground_state": {"method": "r²SCAN", "program": "our DFT code", "energy_above_hull_meV_per_atom": 0, "magnetic_order": "none"}, "notes_on_the_results": {"notes": ["The highest energy at which Ba 5p holds most of the states is −10.50 eV, and the next band begins 5.10 eV above that.", "The rest of the states lies in shells that aren't named, such as most elements' outer s, or in no orbital, as between the atoms. At the conduction-band bottom it is so large that the named shells are a poor description. Most metals' empty p shells aren't projected on, so their neighbours' counts and shares take in part of that weight."]}, "run_times": {"this_property": ["Our DFT code, r²SCAN single point with density of states, 2 runs (68 atoms, 75 k-points, 363-point k-mesh for the density of states): 3.3 to 3.4 min each on 16 vCPUs (AMD EPYC).", "Of these, the runs added for the analysis of the shells (methods run: r²SCAN) used 53 vCPU-minutes.", "Of these, the runs added for the analysis of the band edges (methods run: r²SCAN) used 54 vCPU-minutes.", "A calculation may also rest on runs that weren't added for it."]}}